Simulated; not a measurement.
{"formula": "SrMgZn2", "space_group": "P6_3/mmc", "property": "plasma frequency and Fermi velocity", "method": {"name": "r²SCAN", "program": "The DFT code and BoltzTraP2 26.3.1", "known_error": "In our tests on 28 metals, its plasma frequencies missed the measured ones by 13% in the median and were mostly too high, most of all in the magnets Fe and FeSn, at 1.7 and 2.6 times the measured."}, "notes": ["BoltzTraP2 interpolated the bands from 1386 irreducible k-points. The sums over the Fermi surface are at 300 K, without spin–orbit coupling. The plasma frequency is Drude's, unscreened. All electrons are taken to have one mean free path λ, which isn't calculated. Correlations that make electrons heavier are left out."], "values": {"plasma_frequency_eV": 4.88, "rms_fermi_velocity_1e5_m_per_s": 6.98, "resistivity_times_mean_free_path_1e-16_ohm_m2": 15.2, "lowest_plasma_frequency_eV": 3.8, "highest_plasma_frequency_eV": 5.33, "resistivity_times_mean_free_path_along_best_axis_1e-16_ohm_m2": 13.2, "resistivity_times_mean_free_path_along_worst_axis_1e-16_ohm_m2": 22.0}, "structure": {"cell": {"a": 4.593, "c": 11.071}, "sites": [["Sr", "2c", "1/3", "2/3", 0.25], ["Mg", "2a", 0, 0, 0], ["Zn", "4f", "1/3", "2/3", 0.5451]], "relaxed_in": "r²SCAN", "starting_structure": "a calculated one from the Alexandria database"}, "ground_state": {"method": "r²SCAN", "program": "dft", "energy_above_hull_meV_per_atom": 30, "magnetic_order": "none"}, "notes_on_the_results": {"notes": ["The plasma frequency is 5.33 eV in the ab plane and 3.80 along c, with a root mean square of 4.88. On their own k-mesh, these sums have 0.47 states per eV and atom at the Fermi level.", "The resistivity times λ is 13.2 × 10⁻¹⁶ Ω m² in the ab plane and 22.0 along c, with a harmonic mean of 15.2.", "The remaining notes are on the crystal's structure and ground state.", "Another structure of this formula, one from Alexandria in space group Pnma, lies 15 meV per atom below the crystal."]}, "run_times": {"this_property": ["r²SCAN single point with band energies, 2 runs (8 atoms, 324 k-points): 26 s (bands at 42 k-points) and 27 s (bands at 96 k-points) on 4 vCPUs (Intel Xeon).", "r²SCAN single point with band energies, 7 runs (8 atoms, 324 k-points): from 5 s (bands at 220 k-points) to 22 s (bands at 560 k-points) on 16 vCPUs, summing to 79 s.", "BoltzTraP2, band interpolation and Boltzmann transport, 5 runs (8 atoms): from 10 s (6 bands, 42 irreducible k-points) to 30 s (8 bands, 1,386 irreducible k-points) on 4 vCPUs (AMD EPYC), summing to 75 s.", "Together these used 30 vCPU-minutes."]}}